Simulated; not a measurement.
{"formula": "Ga8As7P", "space_group": "F-43m", "property": "point defect", "of": {"defect": "interstitial As"}, "method": {"name": "r²SCAN supercell at one k-point, searched from several starting structures in PBEsol, corrected for its size, and set against HSE06's band edges", "program": "VASP 6.6.1, with our DFT code for the band edges and the permittivity, and pydefect 0.10.1 for the correction", "known_error": "This sort of defect wasn't checked systematically, but donors' levels deeper than 0.1 eV were 0.4 eV from measured ones on average, and anion vacancies' 0.6 eV; formation energies were 0.5 eV off for Schottky and Frenkel pairs, nearly all in halides, and a like calculation of neutral oxygen vacancies was 0.8 eV off."}, "notes": ["Each charge's spin was chosen in PBEsol, at a k-point that splits degenerate levels, so a higher one may be the true one. Only its likeliest places were calculated, so a lower one may have been missed. Only the nearest neighbours are listed, so longer bonds may be left out.", "The remaining notes are on the crystal's structure and ground state.", "The gap in r²SCAN is typically 20 to 30% too narrow, by our tests."], "values": {"host_band_gap_eV": 1.49, "stable_charges": [1, 0, -1], "transition_levels": [{"charges": "+1/0", "above_valence_band_eV": 0.24, "below_conduction_band_eV": 1.25}, {"charges": "0/-1", "above_valence_band_eV": 0.94, "below_conduction_band_eV": 0.55}], "formation_energy_with_fermi_level_at_valence_band_top_eV": {"+1": 3.23, "0": 3.47, "-1": 4.41}, "formation_energy_with_fermi_level_in_mid_gap_eV": 3.47, "growth_for_these_energies": {"favours_the_defect": "most", "chemical_potentials_from_elements_at_0_K_eV": {"As": 0.0}, "in_equilibrium_with": ["elemental As"]}, "opposite_growth": {"chemical_potentials_from_elements_at_0_K_eV": {"As": -0.91}, "in_equilibrium_with": ["elemental Ga", "solid GaP from the Materials Project"], "adds_to_formation_energy_eV": 0.91}, "unpaired_electrons": {"+1": 0, "0": 1, "-1": 0}, "capture_of_a_carrier": {"charge_before": -1, "captures": "hole", "zero_phonon_line_eV": 0.94, "relaxation_energy_eV": 0.23, "mean_phonon_energy_meV": 25, "huang_rhys_factor": null, "classical_barrier_to_nonradiative_capture_eV": null, "emission_peak_if_radiative_eV": 0.7, "emission_width_at_300_K_eV": 0.27}}, "structure": {"cell": {"a": 11.278}, "sites": [["Ga", "16e", 0.1251, 0.1251, 0.1251], ["Ga", "16e", 0.6227, 0.6227, 0.6227], ["As", "4a", 0, 0, 0], ["As", "24g", -0.0001, 0.25, 0.25], ["P", "4b", 0.5, 0.5, 0.5]], "relaxed_in": "r²SCAN", "starting_structure": "an ordered model of a disordered alloy, made by putting other elements into a structure from the Materials Project or the Crystallography Open Database and relaxing it with the learned potential PET-OMat"}, "ground_state": {"method": "r²SCAN", "program": "our DFT code", "energy_above_hull_meV_per_atom": 3, "magnetic_order": "none"}, "notes_on_the_results": {"notes": ["Charges from +1 to −3 were calculated, in a supercell of 64 atoms whose images lie 11.3 Å apart. There, at one mean-value k-point, away from Γ, VASP relaxed 27 defect structures with PBEsol, and then, with r²SCAN, the best at each charge that the defect held. A relaxation stops, often at its first step in the second functional, once it is predicted to gain under 4 meV more in the first or 8 meV in the second, and that gain is counted. One that runs out of steps may have up to 50 meV left. The size correction (after Kumagai and Oba) uses a static permittivity of 13.2.", "Aligned by the mean electrostatic potential, HSE06's valence-band top lies 0.17 eV below r²SCAN's, and its conduction-band bottom 0.24 eV above r²SCAN's, whose gap is 1.08 eV with the supercell's settings. Unless it is said below, a deep level stays put while those edges move, so its depth changes by that edge's shift.", "At a charge of −1, it has 3 Ga at 2.31 to 2.57 Å and 1 P at 2.41 Å, and one P atom has moved 1.3 Å away from it. At a charge of 0, with one unpaired electron and 60% of the atoms' spin on one As and one P, it has 1 P at 2.29 Å and 3 Ga at 2.35 to 2.66 Å, and one P atom has moved 1.2 Å away from it. At a charge of +1, it has 1 P at 2.20 Å and 1 Ga at 2.39 Å, and one P atom has moved 1.1 Å away from it.", "These energies put the crystal 3 meV per atom above its competing phases of other formulas, which is within the functional's error, so it is taken as level with them, which narrows the chemical potentials' range or fixes them.", "At a charge of −1 the defect can capture a hole from the valence-band top, which frees 0.94 eV. The atoms then move, by 2.2 amu^½ Å in mass-weighted distance, and give 0.23 eV to phonons, so the emission peaks at 0.70 eV. Of that relaxation, 0.03 eV is the correction for the cell's size, mostly for the ions' polarisation beyond it. The motion and its forces are only those within the cell. By the forces that set off that motion, the phonons' mean energy is 25 meV. That makes the band 0.18 eV wide at half its height in the cold, and 0.27 eV at 300 K. The classical barrier to capture and the Huang–Rhys factor are too sensitive to the small forces that were left on the initial structure to be given. Any error in HSE06's gap passes into these energies. Stiff modes rule the phonons' mean energy, so a Huang–Rhys factor made from it would be a lower bound. In our tests in GaN, this method's emission peaks were 0.15 to 0.9 eV too low.", "At charges of +1 and −1, four of the structures began with this As exchanged with a nearby P. Low-lying results were relaxed at neighbouring charges too. The promising ones were relaxed with r²SCAN too, and were to count only where they lay over 0.05 eV below the best other structure. None of those structures led to a form of this defect that holds its charge and is clearly lower than the states that are given. At +1 two structures with this As sharing P's site are about equally low, so which of them the defect takes is uncertain. Once this As has the site of one P, and that atom lies about 4.4 Å away or more, the two are taken as separate defects, and aren't counted here. In PBEsol such a pair lies below the structure that is counted, by about 0.1 eV at −1, with the P 6.8 Å away. So there, and perhaps at other charges, the defect is only metastable. Once it has parted, its energies, levels and stable charges would be those two defects', and not these."]}, "run_times": {"this_property": ["Our DFT code, r²SCAN single point (16 atoms, 3×3×3 k-mesh): 8 s on 4 vCPUs (AMD EPYC).", "Our DFT code, HSE06 single point (16 atoms, 4×4×4 k-mesh): 50 s on 16 vCPUs (AMD EPYC).", "Our DFT code, r²SCAN single point with band energies (16 atoms, 4×4×4 k-mesh, bands at 4 k-points): 12 s on 4 vCPUs (AMD EPYC).", "Our DFT code, r²SCAN DFPT Γ-point phonons, permittivity and Born charges with their ground state (16 atoms, 4×4×4 k-mesh, 7×7×7 k-mesh for the density and further k-points of its own for the field's response): 97 s on 16 vCPUs (AMD EPYC).", "pydefect, finite-size charge corrections, 28 runs: 2 to 5 s each on 4 vCPUs, summing to 70 s.", "Its runs, timed or not, include those on the perfect crystal, and any on an element, but not those behind its hull of competing phases."]}}